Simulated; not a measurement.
{"material": "Pm-3m TiTc(110) on P2₁3 CoSi(110)", "family": "joints between two conductors", "design": {"substrate": "CoSi", "film": "TiTc", "fit": 1}, "method": "One abrupt interface between two stoichiometric slabs in vacuum, at 0 K, with the film strained to the substrate. Indices are on the axes of each space group's standard setting. Each crystal was relaxed beforehand in r²SCAN+rVV10 in VASP. The learned potential PET-MAD ranked its faces and endings, and with D3 chose the arrangement, and but for magnetic metals and some other magnets set the film's thinning and inner displacements and each slab's far face, which DFT holds as they are. r²SCAN+rVV10 in our DFT code (PAW, 480 eV, dipole correction) relaxed up to 6 Å on each side of the interface, and the same atoms of each slab alone, for up to three pairs of endings. The values are those of the pair with the highest work of separation less the cost of its two cuts, which is the potential's less what the bare slabs gain in DFT.", "check_against_measurements": {"summary": "The works were compared with published values for 30 pairs. The 6 pairs of solid elements, whose values rest on estimated surface energies, were 0.27 J/m² off (root mean square), but the 24 of a metal on a carbide, nitride or boride, mostly measured as liquid drops and then raised by 28% (the median by which the solid metals' calculated surface energies exceed their liquids' measured surface tensions), were 1.3 J/m² too high on average, and their differences hardly beat predicting none (1.15 against 1.26 J/m²). The work functions of 41 faces, nearly all of elements, were 0.31 eV off, and 0.11 eV too low on average. Works between other compounds, and the distance, are unchecked. About a fifth of the library was added after this comparison: most of its magnets, ordered alloys and semimetals, every crystal of over 24 atoms, and those with Pr, Nd or a noble gas.", "properties": {"work of separation": {"bar": "missed, with an error in a change of 1.18 J/m², against a bar of 0.45 and 1.44 for predicting no change", "least_change_taken_as_resolved": "1.45 J/m²"}, "contact potential": {"bar": "missed, with an error in a change of 0.41 eV, against a bar of 0.30 and 0.82 for predicting no change", "least_change_taken_as_resolved": "0.45 eV"}}}, "warnings": ["Nothing tests how far the two crystals would react in time, or whether this interface could be grown. Other faces, endings or oxygen contents can give very different values."], "substrate": {"formula": "CoSi", "space_group": "P2_13", "lattice_lengths_A": [4.376, 4.376, 4.376], "face": "(110)", "cells_in_the_ending": 1, "outer_planes_before_relaxing": "Si, CoSi at 0.6 Å, Co₂ at 1.4 Å, CoSi at 2.1 Å", "on_the_relaxed_bare_face": "each element's outermost atom lies at a depth of 0.0 Å for Si and 0.6 Å for Co", "bare_work_function_eV": 5.1}, "film": {"formula": "TiTc", "space_group": "Pm-3m", "lattice_lengths_A": [3.088, 3.088, 3.088], "face": "(110)", "cells_in_the_ending": 1, "outer_planes_before_relaxing": "TiTc, TiTc at 2.2 Å", "on_the_relaxed_bare_face": "each element's outermost atom lies at a depth of 0.0 Å for Tc and 0.1 Å for Ti", "note": "The lattice lengths are the unstrained crystal's, and the bare levels the strained film's.", "bare_work_function_eV": 4.63}, "fit": "2 cells of TiTc(110) on 1 of CoSi(110), with [1-10] along [001], in 27.1 Å² and 56 atoms; the film is strained by +0.2% and +0.2% in the plane and +0.0% along its normal", "values": {"work_of_separation_J_per_m2": 4.63, "shortest_distance_across_A": 2.26, "contact_potential_eV": -0.47}, "standard_errors": {}, "definitions": {"work_of_separation_J_per_m2": "The energy to part the interface into two relaxed slabs, with the film still strained.", "shortest_distance_across_A": "The shortest distance between an atom of the substrate and one of the film.", "contact_potential_eV": "The film's work function less the substrate's, on the bare faces that join."}, "search": ["the learned potential PET-MAD, with D3's dispersion, relaxed 32 placings, and has a work of separation of 5.25 J/m² for this one", "CoSi ends, before relaxing and in one cell of its face, in Si, CoSi at 0.6 Å, Co₂ at 1.4 Å, CoSi at 2.1 Å", "TiTc ends, before relaxing and in one cell of its face, in TiTc, TiTc at 2.2 Å"], "other_endings": [], "bonding": "shortest distance across 2.26 Å (Tc–Si, the film's atom first); contacts within 1.17 times their covalent radii and 0.7 Å of both atoms' shortest: Tc–Si 14.8 per nm² at 2.26–2.58 Å, Ti–Co 11.1 per nm² at 2.50–2.89 Å, Ti–Si 7.4 per nm² at 2.67–2.70 Å, Tc–Co 7.4 per nm² at 2.95–3.00 Å", "structure": {"cell_A": [[4.376, 0.0, 0.0], [0.0, 6.188, 0.0], [0.0, 0.0, 38.4]], "symbols": "Si Co Si Co Co Co Si Si Si Co Si Co Co Co Si Si Si Co Si Co Co Co Si Si Si Co Si Co Co Co Si Si Ti Tc Ti Tc Ti Tc Ti Tc Ti Tc Ti Tc Ti Tc Ti Tc Ti Tc Ti Tc Ti Tc Ti Tc", "substrate_atoms": 32, "positions_from_the_learned_potential_A": [[2.65, 6.06, 7.11], [0.48, 5.53, 7.68], [1.74, 3.65, 7.67], [3.89, 3.16, 8.33], [1.75, 1.53, 8.5], [2.65, 5.31, 9.24], [3.97, 1.01, 9.0], [0.41, 4.65, 9.76], [2.6, 3.07, 10.12], [0.47, 2.43, 10.72], [1.78, 0.59, 10.69], [3.91, 0.0, 11.36], [1.73, 4.64, 11.61], [2.65, 2.2, 12.25], [3.97, 4.06, 12.24], [0.41, 1.55, 12.81], [2.6, 0.0, 13.2], [0.47, 5.53, 13.78], [1.78, 3.67, 13.79], [3.91, 3.09, 14.43], [1.72, 1.55, 14.66], [2.65, 5.3, 15.3], [3.96, 0.96, 15.32], [0.41, 4.65, 15.91], [2.6, 3.14, 16.29], [0.47, 2.44, 16.8], [1.79, 0.58, 16.89], [3.87, 6.12, 17.46], [1.73, 4.67, 17.74], [2.6, 2.27, 18.38], [4.06, 4.05, 18.5], [0.41, 1.35, 18.78], [0.13, 1.07, 31.23], [2.32, 2.62, 31.29], [2.32, 1.08, 29.15], [0.13, 2.62, 29.17], [0.13, 1.08, 26.99], [2.32, 2.62, 26.99], [2.33, 1.07, 24.82], [0.14, 2.62, 24.83], [0.15, 1.05, 22.68], [2.32, 2.62, 22.66], [2.4, 1.0, 20.52], [0.12, 2.67, 20.59], [0.13, 4.16, 31.23], [2.32, 5.71, 31.29], [2.32, 4.17, 29.15], [0.13, 5.72, 29.17], [0.13, 4.17, 26.99], [2.32, 5.72, 26.99], [2.32, 4.17, 24.82], [0.14, 5.72, 24.82], [0.12, 4.18, 22.68], [2.33, 5.7, 22.59], [2.26, 4.13, 20.45], [0.15, 5.67, 20.32]], "relaxed_positions_A": [[2.65, 6.06, 7.11], [0.48, 5.53, 7.68], [1.74, 3.65, 7.67], [3.89, 3.16, 8.33], [1.75, 1.53, 8.5], [2.65, 5.31, 9.24], [3.97, 1.01, 9.0], [0.41, 4.65, 9.76], [2.6, 3.07, 10.12], [0.47, 2.43, 10.72], [1.78, 0.59, 10.69], [3.91, 0.0, 11.36], [1.73, 4.64, 11.61], [2.65, 2.2, 12.25], [3.97, 4.06, 12.24], [0.41, 1.55, 12.81], [2.6, 0.0, 13.2], [0.46, 5.54, 13.79], [1.77, 3.67, 13.8], [3.91, 3.1, 14.44], [1.72, 1.55, 14.68], [2.63, 5.29, 15.33], [3.96, 0.97, 15.32], [0.4, 4.65, 15.93], [2.58, 3.14, 16.32], [0.44, 2.45, 16.85], [1.79, 0.58, 16.89], [3.86, 6.14, 17.49], [1.7, 4.69, 17.78], [2.6, 2.29, 18.44], [4.04, 4.06, 18.53], [0.43, 1.33, 18.82], [0.18, 1.04, 31.26], [2.37, 2.59, 31.32], [2.37, 1.05, 29.17], [0.18, 2.59, 29.19], [0.18, 1.05, 27.02], [2.37, 2.6, 27.02], [2.38, 1.05, 24.86], [0.18, 2.6, 24.88], [0.2, 1.04, 22.73], [2.37, 2.59, 22.7], [2.45, 0.98, 20.57], [0.18, 2.66, 20.63], [0.18, 4.14, 31.26], [2.37, 5.68, 31.32], [2.37, 4.14, 29.17], [0.18, 5.69, 29.19], [0.18, 4.14, 27.02], [2.37, 5.69, 27.02], [2.36, 4.15, 24.86], [0.18, 5.69, 24.86], [0.17, 4.15, 22.73], [2.37, 5.69, 22.67], [2.3, 4.12, 20.55], [0.2, 5.65, 20.36]], "largest_force_eV_per_A": 0.022}, "run_times": ["structure search with the learned potential PET-MAD and D3 (56 atoms): 124 s on 16 vCPUs (Intel Xeon).", "r²SCAN+rVV10 relaxation of a slab in our DFT code, 3 runs (24 to 56 atoms): 40 to 181 s each on 16 vCPUs (AMD EPYC, Intel Xeon).", "r²SCAN+rVV10 single point of a slab in our DFT code, 3 runs (24 to 56 atoms): 19 to 106 s each on 16 vCPUs (AMD EPYC)."]}